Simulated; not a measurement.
{"formula": "SnV3S6", "space_group": "P6_3/mcm", "property": "relaxed structure and formation energy", "method": {"name": "r²SCAN", "program": "dft", "known_error": "On compounds other than oxides and halides in our tests, it missed measured formation enthalpies by 0.06 eV per atom and volumes by 1.6% on average. Its competing phases and elements may have used any of our builds. Put on one zero, their energies agreed within 0.13 meV per atom in nine of ten, but about one magnetic run in fifty ended in another state."}, "notes": ["A learned potential took the relaxation's first steps, and DFT finished it. No distortion of lower symmetry was looked for, except any that an order of spins or orbitals brings, so the crystal may be unstable against one.", "The values with spin–orbit coupling rest on a further run, with no atom moved and the spins started along c. All the others leave it out.", "The hull is built from a list of measured and predicted phases of these elements, in the same method. Most of those were relaxed by a learned potential and then loosely by DFT, which in a few left the potential's cell as it was.", "In our tests the cohesive energies of 22 transition metals missed by 0.4 eV per atom on average, and a compound carries its elements' errors in proportion.", "A label such as V1 counts that element's sites, in the structure's order.", "The formation energy is relative to grey Sn, bcc V and orthorhombic S₈.", "Its gap is called direct or indirect in the zone of the magnetic cell, which is twice as large as the crystal's primitive cell and folds its bands.", "r²SCAN can choose the wrong magnetic order, or give one to a crystal that really has none."], "caution": "Some of these results are doubtful; see the notes after them.", "values": {"formation_energy_eV_per_atom": -0.985, "energy_above_hull_meV_per_atom": 75, "cohesive_energy_eV_per_atom": 4.48, "band_gap_eV": 0.09, "gap_is_direct": false, "least_direct_gap_eV": 0.4, "density_g_per_cm3": 3.9, "volume_Å3_per_atom": 19.74, "magnetic_order": "antiferromagnetic", "kind_of_order_is_decided_in_this_method": true, "net_moment_μB_per_formula_unit": 0.0, "formation_energy_with_spin_orbit_eV_per_atom": -0.982, "band_gap_with_spin_orbit_eV": 0.09, "dimensions_of_bonding": 3, "is_polar": false, "nearest_neighbours_Å": {"V–S": 2.37, "Sn–S": 2.84}, "neighbours": {"Sn": "6 S at 2.84 Å", "V1": "6 S at 2.37 Å and 6 V at 3.26 Å [VS₆ trigonal prism]", "V2": "6 S at 2.38 Å and 6 V at 3.26 Å [VS₆ trigonal prism]", "S": "3 V (1 at 2.37 and 2 at 2.38 Å) and 1 Sn at 2.84 Å"}, "shortest_distances_of_other_pairs_Å": {"Sn–V": 3.58}, "lowest_mixture_of_other_formulas": [{"formula": "V3S4", "space_group": "C2/m", "share_of_atoms": 0.7, "formation_energy_eV_per_atom": -1.304, "structure_is_from": "the Materials Project"}, {"formula": "SnS2", "space_group": "P-3m1", "share_of_atoms": 0.3, "formation_energy_eV_per_atom": -0.492, "structure_is_from": "the Materials Project"}], "energy_above_that_mixture_meV_per_atom": 75}, "structure": {"cell": {"a": 5.64, "c": 14.331}, "sites": [["Sn", "2b", 0, 0, 0], ["V", "2a", 0, 0, 0.25], ["V", "4c", "1/3", "2/3", 0.25], ["S", "12k", 0.3325, 0, 0.1485]], "relaxed_in": "r²SCAN", "before_relaxation": {"source": "a guess, made by putting other elements into another crystal's structure, and relaxing or resizing it with learned potentials", "space_group": "P6_3/mcm", "cell": {"a": 5.58, "c": 14.344}, "sites": [["Sn", "2b", 0, 0, 0], ["V", "2a", 0, 0, 0.25], ["V", "4c", "1/3", "2/3", 0.25], ["S", "12k", 0.3339, 0, 0.1485]]}}, "notes_on_the_results": {"notes": ["Through its 6 S, Sn shares faces with 2 V, and corners with 12 V. Through its 6 S, V1 shares faces with 2 Sn, and edges with 6 V. Through its 6 S, V2 shares edges with 6 V, and corners with 6 Sn.", "Another structure of this formula, one built by analogy with a form of SnNb₃S₆, in space group P6_322, lies 2 meV per atom above the crystal, which counts as a tie, and has nearly the same volume.", "The relaxed crystal is itself among the listed phases, one built by analogy with a form of SnTa₃S₆.", "In its magnetic order, a distortion shifts atoms by up to 0.02 Å, which is averaged out in the structure that is given.", "Calculated moments can open a gap as narrow as this crystal's in one that is really a metal, as r²SCAN's do in TaSe₂, though a real gap may also be wider."]}, "run_times": {"relaxation_and_ground_state": ["The learned potential PET-OMat, first guess at the structure, which DFT may not use (20 atoms): 9 s on 4 vCPUs (AMD EPYC).", "r²SCAN single point, 3 runs (20 atoms): from 8 s (147 k-points, light settings) to 22 s (32 k-points, spin-polarised) on 4 vCPUs (AMD EPYC), summing to 50 s.", "r²SCAN single point, 32 runs (spin-polarised): from 9 s (20 atoms, 196 k-points, light settings) to 1.7 min (40 atoms, 200 k-points) on 16 vCPUs (AMD EPYC), summing to 16 min.", "r²SCAN relaxation, 7 runs (spin-polarised): from 30 s (20 atoms, 147 k-points, 6 steps) to 79 s (40 atoms, 64 k-points, 9 steps) on 16 vCPUs (AMD EPYC), summing to 5.8 min.", "r²SCAN single point with band energies, 3 runs (40 atoms, spin-polarised): from 24 s (36 k-points, bands at 11 k-points) to 1.8 min (200 k-points, bands at 90 k-points) on 16 vCPUs (AMD EPYC), summing to 3.6 min.", "r²SCAN+SOC single point with band energies (40 atoms, 36 k-points, bands at 11 k-points): 2.9 min on 16 vCPUs (AMD EPYC).", "Together these used 7.6 vCPU-hours."]}}